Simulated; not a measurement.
{"formula": "LiNbI6", "space_group": "C2/m", "property": "refractive index and optical absorption", "method": {"name": "r²SCAN with spin–orbit coupling, by independent particles, with the shift that would give HSE06's gap without the coupling, and without excitons, local fields or phonons", "program": "dft", "known_error": "In our tests it missed 15 measured gaps of compounds of Tl, Pb or Bi by 0.4 eV on average, mostly too low, and eight refractive indices were 4% too high."}, "notes": ["Each transition is smeared by 0.1 eV, which limits how well an onset is placed.", "The onsets share the error of HSE06's gap. We have no test on such crystals, and in our tests on other compounds of early transition metals HSE06 was usually wider than the measured gap, mostly an edge of absorption, by 0.4 to 1.0 eV.", "The remaining notes are on the crystal's structure and ground state.", "With spin–orbit coupling a gap in r²SCAN+rVV10 is usually too narrow, so it needn't be nearer the real one than the gap without."], "caution": "Some of these results are doubtful; see the notes after them.", "structure": {"cell": {"a": 7.113, "b": 12.227, "c": 7.076, "beta": 111.4}, "sites": [["Li", "2a", 0, 0, 0], ["Nb", "2d", 0, 0.5, 0.5], ["I", "4i", 0.2654, 0, 0.7326], ["I", "8j", 0.2415, 0.3376, 0.7443]], "relaxed_in": "r²SCAN+rVV10", "starting_structure": "a calculated one from the Alexandria database"}, "values": {"refractive_index_at_long_wavelengths": 3.1, "electronic_permittivity": 9.59, "refractive_index_at_589_nm": 2.72, "refractive_index_at_589_nm_by_polarisation": {"at 25° from a": 2.39, "along b": 2.71, "at 46° from c": 3.06}, "birefringence_at_long_wavelengths": 0.279, "birefringence_at_589_nm": 0.663, "abbe_number": null, "onset_of_direct_absorption_at_1_per_μm_eV": 0.86, "onset_above_band_gap_eV": 0.12, "onset_of_direct_absorption_at_10_per_μm_eV": 1.21, "direct_absorption_at_589_nm_per_μm": 34, "efficiency_of_an_ideal_solar_cell_0.5_μm_thick_by_direct_absorption_percent": 22.3}, "ground_state": {"method": "r²SCAN+rVV10", "program": "dft", "energy_above_hull_meV_per_atom": 45, "magnetic_order": "none"}, "notes_on_the_results": {"notes": ["Every transition is moved up by 0.41 eV, which without the coupling would make the least direct gap 1.07 eV, as in HSE06. The coupling narrows r²SCAN's least direct gap by 0.27 eV, to 0.39 eV, which the shift makes 0.81 eV. It narrows r²SCAN's band gap by 0.28 eV, and the same change turns the 1.02 eV in HSE06 into 0.74 eV.", "Some polarisation reaches 1 per μm at 0.81 eV, and at 0.93 eV all of them do, a spread of 0.12 eV. The first polarisation lies along c and the last along b, 90° apart.", "Up to 8 eV, the mean ε₂, smoothed by 0.1 eV, has peaks of 9.8 at 1.6 eV, 3.4 at 4.5 eV and 2.9 at 5.7 eV.", "Light of 589 nm lies above the direct gap, so the index there is the real part of a complex one, which we haven't tested and which can change fast with the wavelength. The mean index doesn't rise from 656 nm to 486, where it is 2.72 and 1.82, so it has no Abbe number.", "Sunlight (AM1.5G) offers 58.4 mA/cm² above the band gap of 0.74 eV, of which a film 500 nm thick on a mirror, with no reflection at its front, absorbs 52.8 by direct transitions. With only the radiative loss of a perfect absorber with that gap, a film's efficiency would be 22.3%. That is as uncertain as the absorption near the edge.", "Without the coupling, by the same functional and shift, absorption would reach 1 per μm at 1.08 eV, which is 0.06 eV above its band gap of 1.02 eV; the spread between polarisations would be 0.16 eV; at 589 nm the absorption would be 37 per μm and the index 2.89; a film's efficiency would be 29.6%.", "Local fields would lower the index and the absorption most for light polarised perpendicular to its layers. In our tests on four layered semiconductors, that index less the one within the layers was 0.2 to 0.6 too high, so a large birefringence may be half the real one, and a small one many times too small or of the wrong sign. The shift exceeds the unshifted direct gap with the coupling, so the strength of the absorption near the edge is uncertain.", "The remaining notes are on the crystal's structure and ground state.", "At its size, the gap in r²SCAN+rVV10 is typically 20 to 40% too narrow, by our tests, and can be under half the real one."]}, "run_times": {"this_property": ["r²SCAN single point, 2 runs (8 atoms): 18 s (32 k-points) and 27 s (135 k-points) on 4 vCPUs (Intel Xeon).", "r²SCAN single point with band energies (8 atoms, 84 k-points, bands at 151 k-points): 21 s on 16 vCPUs (Intel Xeon).", "r²SCAN single point with band energies (8 atoms, 84 k-points, bands at 45 k-points): 30 s on 4 vCPUs (Intel Xeon).", "HSE06 single point with band energies (8 atoms, 63 k-points, bands at 8 k-points): 31 s on 16 vCPUs (Intel Xeon).", "HSE06 single point (8 atoms, 63 k-points): 18 s on 16 vCPUs (Intel Xeon).", "r²SCAN+SOC single point with band energies (8 atoms, 63 k-points, with a search for the band edges over many further k-points): 37 s on 16 vCPUs (Intel Xeon).", "r²SCAN+SOC single point with independent-particle optics (8 atoms, 135 k-points, 1,080-point k-mesh for the optics, 228 bands): 9.1 min on 16 vCPUs (Intel Xeon).", "r²SCAN single point with independent-particle optics (8 atoms, 135 k-points, 1,080-point k-mesh for the optics, 114 bands): 42 s on 16 vCPUs (Intel Xeon).", "r²SCAN single point with independent-particle optics (8 atoms, 5×5×5 k-mesh, 114 bands, k·p interpolation between the k-points): 2.9 min on 4 vCPUs (Intel Xeon).", "Together these used 3.4 vCPU-hours."]}}